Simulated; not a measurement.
{"formula": "Tl2(OH)Br", "space_group": "P2_1/m", "property": "refractive index and optical absorption", "method": {"name": "r²SCAN+rVV10 by independent particles, moved to HSE06's gap, without excitons, local fields, phonons or spin–orbit coupling", "program": "dft", "known_error": "In our tests on 54 crystals with direct gaps over 1.2 eV, it missed the refractive index measured below the gap by 3% on average, while Abbe numbers were about a quarter too high, and absorption near the edge was often only half the measured."}, "notes": ["If p, d or f levels of Tl form a band edge, spin–orbit coupling mixes them, which can shrink the spread between polarisations.", "The onsets share the error of HSE06's gap. In our tests on ten halides of Tl or Pb, HSE06 without spin–orbit coupling missed the measured gap by 0.3 eV on average, either way.", "In our tests on five halides of Tl or Pb, HSE06's gap with the coupling was 0.4 to 1.0 eV narrower than the measured one.", "Coordinates of k are in the reciprocal axes of the conventional cell.", "The remaining notes are on the crystal's structure and ground state.", "The gap in r²SCAN+rVV10 is typically 20 to 30% too narrow, by our tests.", "With spin–orbit coupling a gap in r²SCAN+rVV10 is usually too narrow, so it needn't be nearer the real one than the gap without."], "caution": "Some of these results are doubtful; see the notes after them.", "structure": {"cell": {"a": 6.592, "b": 4.057, "c": 8.621, "beta": 105.8}, "sites": [["Tl", "2e", 0.1986, 0.25, 0.3394], ["Tl", "2e", 0.7242, 0.25, 0.9728], ["O", "2e", 0.0742, 0.25, 0.883], ["H", "2e", 0.1327, 0.25, 0.7913], ["Br", "2e", 0.7202, 0.25, 0.3701]], "relaxed_in": "r²SCAN+rVV10", "starting_structure": "a calculated one, made by putting other elements into a structure from the Materials Project or the Crystallography Open Database and relaxing it with the learned potential PET-OMat"}, "values": {"refractive_index_at_long_wavelengths": 2.34, "electronic_permittivity": 5.5, "refractive_index_at_589_nm": 2.53, "refractive_index_at_589_nm_by_polarisation": {"at 26° from a": 2.44, "along b": 2.54, "at 10° from c": 2.59}, "birefringence_at_long_wavelengths": 0.101, "birefringence_at_589_nm": 0.142, "abbe_number": null, "onset_of_direct_absorption_at_1_per_μm_eV": 2.73, "onset_above_band_gap_eV": 0.35, "onset_of_direct_absorption_at_10_per_μm_eV": 3.29, "direct_absorption_at_589_nm_per_μm": 0, "efficiency_of_an_ideal_solar_cell_0.5_μm_thick_by_direct_absorption_percent": 6.9}, "ground_state": {"method": "r²SCAN+rVV10", "program": "dft", "energy_above_hull_meV_per_atom": 18, "magnetic_order": "none"}, "notes_on_the_results": {"notes": ["Every transition is moved up by 0.44 eV, which makes the least direct gap 2.71 eV, as in HSE06. The band gap in HSE06 is 2.38 eV, and without phonons nothing is absorbed between the two.", "The transition across r²SCAN+rVV10's least direct gap, at a point near k = (0.5, 0.46, −0.49), is allowed: its Kane energy 2|p|²/m is 1.99 eV, as a mean over polarisations.", "Some polarisation reaches 1 per μm at 2.71 eV, and at 3.05 eV all of them do, a spread of 0.34 eV. The first polarisation lies along b and the last at 35° from a, 90° apart.", "Up to 10 eV, the mean ε₂, smoothed by 0.1 eV, has a peak of 8.4 at 4.9 eV.", "The mean index rises by 0.1865 from 656 to 486 nm, for an Abbe number of 8.2, which doesn't count, since the crystal absorbs at or near those wavelengths.", "Sunlight (AM1.5G) offers 7.8 mA/cm² above the band gap of 2.38 eV, of which a film 500 nm thick on a mirror, with no reflection at its front, absorbs 3.6 by direct transitions. With only the radiative loss of a perfect absorber with that gap, a film's efficiency would be 6.9%. With so indirect a gap a real film also absorbs with a phonon's help, as silicon does, and could be far more efficient.", "Spin–orbit coupling, which is left out, narrows the least direct gap by 0.14 eV, and may move the onsets by as much.", "The remaining notes are on the crystal's structure and ground state.", "The crystal's strongest bonds, judged by their lengths, formed chains before its relaxation, and now form a three-dimensional network."]}, "run_times": {"this_property": ["HSE06 single point with band energies (10 atoms, 50 k-points, bands at 10 k-points): 17 s on 16 vCPUs (AMD EPYC).", "r²SCAN+rVV10 single point with independent-particle optics (10 atoms, 80 k-points, 82 bands, k·p interpolation between the k-points): 88 s on 4 vCPUs (Intel Xeon).", "r²SCAN+rVV10 single point with independent-particle optics (10 atoms, 80 k-points, 1 k-point for the optics, 18 empty bands): 17 s on 4 vCPUs (Intel Xeon).", "Together these used 12 vCPU-minutes."]}}